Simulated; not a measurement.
{"formula": "TlLa2NpO8", "space_group": "P2/m", "property": "effective masses", "method": {"name": "r²SCAN without spin–orbit coupling or phonons, as the bare bands' conductivity masses, averaged over each edge's carriers at 300 K", "program": "The DFT code and BoltzTraP2 26.3.1"}, "notes": ["A carrier's mass is the harmonic mean over directions.", "The distance to the next band is the least at one k-point, among the states within 0.1 eV of the edge.", "Values are capped at 50 mₑ. A heavier mass is only rough, and the interpolation's noise can make it far too light.", "In reality an actinide's 5f bands are much changed by spin–orbit coupling and by correlation, which are left out, so the figures for any edge that is made of them are only a rough guide.", "Coordinates of k are in the reciprocal axes of the conventional cell.", "The remaining notes are on the crystal's structure and ground state.", "Where empty 5f levels set the gap, that in r²SCAN can be far narrower than a hybrid functional's, and we haven't tested it against measurement.", "With spin–orbit coupling a gap in r²SCAN is usually too narrow, so it needn't be nearer the real one than the gap without."], "caution": "Some of these results are doubtful; see the notes after them.", "values": {"electron_mass_mₑ": 5.2, "electron_masses_by_direction_mₑ": {"along a": 1.7, "normal to the ab plane": "over 50", "along b": "over 50"}, "electron_density_of_states_mass_mₑ": 12, "effective_density_of_conduction_states_at_300_K_per_cm3": 1e+21, "conduction_bottom_at": "zone-boundary point k = (0.5, 0, 0)", "distance_to_the_next_conduction_band_eV": 0.62, "hole_mass_mₑ": 2.0, "hole_masses_by_direction_mₑ": {"at 11° from [10−1]": 1.5, "at 23° from the normal to the bc plane": 2.2, "along b": 2.8}, "hole_density_of_states_mass_mₑ": 2.0, "effective_density_of_valence_states_at_300_K_per_cm3": 7e+19, "valence_top_at": "zone-boundary point k = (0, 0.5, 0)", "distance_to_the_next_valence_band_eV": 0.22}, "structure": {"cell": {"a": 4.123, "b": 7.91, "c": 5.481, "beta": 97}, "sites": [["Tl", "1a", 0, 0, 0], ["La", "2l", 0.5, 0.256, 0.5], ["Np", "1b", 0, 0.5, 0], ["O", "2m", 0.3874, 0, 0.255], ["O", "2n", 0.4269, 0.5, 0.221], ["O", "4o", 0.0555, 0.2987, 0.7696]], "relaxed_in": "r²SCAN", "starting_structure": "a calculated one from the Alexandria database"}, "ground_state": {"method": "r²SCAN", "program": "dft", "energy_above_hull_meV_per_atom": 61, "magnetic_order": "none"}, "notes_on_the_results": {"notes": ["Electrons, whose edge lies at the zone-boundary point k = (0.5, 0, 0): 1.74 mₑ along a, 200 normal to the ab plane and 14000 along b, with a harmonic mean of 5.17. Their density-of-states mass, with all bands and valleys, is 11.8 mₑ. At the edge's own wavevector, the next band lies 0.79 eV higher. Among the states within 0.1 eV of the edge, that vertical distance falls to about 0.62 eV.", "The gap of these bands, 1.18 eV, is well under HSE06's with spin–orbit coupling, 2.42, so their edges may be other states than the real ones, or have other shapes."], "on_the_method": {"known_error": "We have no test on bands as narrow as its electrons', whose masses depend strongly on the functional, and whose real carriers often hop as small polarons."}}, "run_times": {"this_property": ["r²SCAN single point with band energies, 5 runs (12 atoms, 60 k-points): from 11 s (bands at 100 k-points) to 25 s (bands at 293 k-points) on 16 vCPUs (Intel Xeon), summing to 83 s.", "r²SCAN single point with band energies (12 atoms, 60 k-points, bands at 1 k-point): 23 s on 4 vCPUs (Intel Xeon).", "BoltzTraP2, band interpolation and Boltzmann transport (12 atoms, 4 bands, 611 irreducible k-points): 9 s on 4 vCPUs (AMD EPYC).", "Together these used 24 vCPU-minutes."]}}